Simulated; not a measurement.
{"formula": "Li5Mn3(PO4)4", "space_group": "Pm", "property": "relaxed structure and formation energy", "method": {"name": "r²SCAN+U (U = 1.7 eV on Mn)", "program": "dft", "known_error": "On oxides and halides with a U in our tests, it missed measured formation enthalpies by 0.03 eV per atom and volumes by 1% on average. Its competing phases and elements may have used any of our builds. Put on one zero, their energies agreed within 0.13 meV per atom in nine of ten, but about one magnetic run in fifty ended in another state."}, "notes": ["A learned potential took the relaxation's first steps, and DFT finished it. No distortion of lower symmetry was looked for, except any that an order of spins or orbitals brings, so the crystal may be unstable against one.", "The hull is built from a list of measured and predicted phases of these elements, in the same method. Most of those were relaxed by a learned potential and then loosely by DFT, which in a few left the potential's cell as it was.", "The energies of the metals with a U, and of O₂, F₂ and Cl₂, each have a shift that is fitted to measured formation enthalpies.", "The states at the Fermi level are averaged over about 0.1 eV.", "A label such as Li1 counts that element's sites, in the structure's order.", "The formation energy is relative to bcc Li, Mn's fitted energy, black P (measured enthalpies usually start from red P or else from white P, which lies higher) and O₂'s fitted energy.", "Our list of phases has no other structure of this formula, so none was compared.", "The relaxed crystal is itself among the listed phases, one from the Materials Project.", "r²SCAN+U can choose the wrong magnetic order, or give one to a crystal that really has none."], "caution": "Some of these results are doubtful; see the notes after them.", "structure": {"cell": {"a": 4.711, "b": 5.912, "c": 10.409, "beta": 90.8}, "sites": [["Li", "1a", 0, 0, 0], ["Li", "2c", 0.0176, 0.2428, 0.7334], ["Li", "2c", 0.5086, 0.2429, 0.2127], ["Mn", "1a", 0.5229, 0, 0.5027], ["Mn", "1b", 0.0294, 0.5, 0.442], ["Mn", "1b", 0.5195, 0.5, 0.9452], ["P", "1a", 0.0936, 0, 0.3092], ["P", "1a", 0.4449, 0, 0.818], ["P", "1b", 0.6056, 0.5, 0.6304], ["P", "1b", 0.9265, 0.5, 0.1248], ["O", "1a", 0.2118, 0, 0.1739], ["O", "1a", 0.3069, 0, 0.6816], ["O", "1a", 0.7659, 0, 0.8163], ["O", "1a", 0.7709, 0, 0.3157], ["O", "1b", 0.2482, 0.5, 0.1231], ["O", "1b", 0.2839, 0.5, 0.6268], ["O", "1b", 0.7373, 0.5, 0.7664], ["O", "1b", 0.8038, 0.5, 0.2608], ["O", "2c", 0.2312, 0.2049, 0.383], ["O", "2c", 0.3165, 0.2119, 0.8861], ["O", "2c", 0.7379, 0.2946, 0.5583], ["O", "2c", 0.7856, 0.2976, 0.0509]], "relaxed_in": "r²SCAN+U (U = 1.7 eV on Mn)", "before_relaxation": {"source": "a calculated one from the Materials Project", "space_group": "Pm", "cell": {"a": 4.779, "b": 6.01, "c": 10.547, "beta": 90.87}, "sites": [["Li", "1a", 0, 0, 0], ["Li", "2c", 0.0148, 0.2425, 0.7322], ["Li", "2c", 0.5088, 0.2423, 0.2145], ["Mn", "1a", 0.5266, 0, 0.5033], ["Mn", "1b", 0.033, 0.5, 0.4422], ["Mn", "1b", 0.5177, 0.5, 0.9444], ["P", "1a", 0.095, 0, 0.3104], ["P", "1a", 0.4441, 0, 0.8174], ["P", "1b", 0.6059, 0.5, 0.6299], ["P", "1b", 0.9251, 0.5, 0.1244], ["O", "1a", 0.2098, 0, 0.175], ["O", "1a", 0.307, 0, 0.6817], ["O", "1a", 0.7633, 0, 0.8166], ["O", "1a", 0.7738, 0, 0.3175], ["O", "1b", 0.2449, 0.5, 0.1208], ["O", "1b", 0.2858, 0.5, 0.6252], ["O", "1b", 0.7339, 0.5, 0.7663], ["O", "1b", 0.8062, 0.5, 0.2603], ["O", "2c", 0.2329, 0.2039, 0.3831], ["O", "2c", 0.3157, 0.2104, 0.8856], ["O", "2c", 0.739, 0.2957, 0.559], ["O", "2c", 0.7831, 0.2989, 0.051]]}}, "values": {"formation_energy_eV_per_atom": -2.513, "energy_above_hull_meV_per_atom": 16, "band_gap_eV": 0.0, "states_at_fermi_level_per_eV_per_atom": 0.13, "unenhanced_sommerfeld_coefficient_mJ_per_K2_per_mol_of_atoms": 0.3, "density_g_per_cm3": 3.32, "volume_Å3_per_atom": 10.35, "magnetic_order": "ferromagnetic", "kind_of_order_is_decided_in_this_method": false, "net_moment_μB_per_formula_unit": 14.0, "dimensions_of_bonding": 3, "is_polar": true, "nearest_neighbours_Å": {"P–O": 1.51, "Li–O": 2.04, "Mn–O": 2.04}, "neighbours": {"Li1": "6 O at 2.05 to 2.29 Å [LiO₆ octahedron, uneven bonds, angles 66 to 114°]", "Li2 and Li3": "6 O at 2.04 to 2.27 Å [LiO₆ octahedron, uneven bonds, angles 70 to 112°]", "Mn1 and Mn2": "6 O at 2.08 to 2.28 Å [MnO₆ octahedron, angles 67 to 114°]", "Mn3": "6 O (4 at 2.04, 1 at 2.14 and 1 at 2.26 Å) [MnO₆ octahedron, uneven bonds, angles 72 to 113°]", "P1, P2, P3 and P4": "4 O at 1.51 to 1.57 Å", "O1 and O3": "1 P at 1.51 to 1.52 Å and 3 Li at 2.04 to 2.19 Å", "O2, O4, O5, O6, O7, O8, O10 and O12": "1 P at 1.52 to 1.57 Å, 2 Li at 2.05 to 2.29 Å and 1 Mn at 2.04 to 2.28 Å", "O9 and O11": "1 P at 1.56 to 1.57 Å, 2 Mn at 2.08 to 2.21 Å and 1 Li at 2.23 to 2.26 Å"}, "shortest_distances_of_other_pairs_Å": {"Li–Li": 2.87, "Li–Mn": 3.17, "Mn–Mn": 3.81}, "lowest_mixture_of_other_formulas": [{"formula": "LiMnPO4", "space_group": "Pnma", "share_of_atoms": 0.5, "formation_energy_eV_per_atom": -2.533, "structure_is_from": "the Materials Project"}, {"formula": "Li3PO4", "space_group": "Pmn2_1", "share_of_atoms": 0.286, "formation_energy_eV_per_atom": -2.662, "structure_is_from": "the Materials Project"}, {"formula": "MnPO4", "space_group": "P2_1/c", "share_of_atoms": 0.214, "formation_energy_eV_per_atom": -2.34, "structure_is_by_analogy": true}], "energy_above_that_mixture_meV_per_atom": 16}, "notes_on_the_results": {"notes": ["Through its 6 O, Li1 shares edges with 2 Li and 1 P, and corners with 4 Li (Li–O–Li 112 to 120°), 4 Mn and 4 P. Through its 6 O, Li2 shares edges with 3 Li, 1 Mn and 2 P, and corners with 4 Mn and 2 P. Through its 6 O, Li3 shares edges with 2 Li, 2 Mn and 2 P, and corners with 2 Li (Li–O–Li 112 to 120°), 2 Mn and 2 P. Through their 6 O, Mn1 and Mn2 each share edges with 2 Li and 1 P, and corners with 4 Li, 4 Mn (Mn–O–Mn 125 to 128°) and 4 P. Through its 6 O, Mn3 shares edges with 2 Li and 1 P, and corners with 8 Li and 4 P. Through its 4 O, each P shares edges with 2 to 3 Li and 0 to 1 Mn, and corners with 2 to 4 Li and 2 to 4 Mn.", "The magnetic order is undecided, since the lowest states are too close to rank with confidence.", "Occupations of the d shells' natural orbitals, out of 1 for each spin, with U = 1.7 eV on Mn: Mn1, majority 1.00 × 3, 0.98, 0.93 and minority 0.09 × 2, 0.03 × 2, 0.02; Mn2, majority 1.00 × 3, 0.99, 0.93 and minority 0.09 × 2, 0.04, 0.02 × 2; Mn3, majority 1.00 × 3, 0.99, 0.64 and minority 0.16, 0.11, 0.06, 0.04 × 2.", "The electrons with a U may settle in several states, and this is the lowest that a search found in this cell.", "Its Fermi level lies about 0.3 eV below a gap of about 3.2 eV, with 1 hole between them for every 28 atoms. A functional without exact exchange, or a high symmetry, can spread out a carrier that the real crystal traps.", "The crystal comes out as a metal with its U, which suits insulators: a U favours moments, and an order of charges or orbitals that would open a gap can be missed."]}, "run_times": {"relaxation_and_ground_state": ["The learned potential PET-OMat, first guess at the structure, which DFT may not use (28 atoms): 8 s on 4 vCPUs (AMD EPYC).", "r²SCAN+U single point, 35 runs (spin-polarised): from 18 s (28 atoms, 72 k-points, light settings) to 2.7 min (56 atoms, 168 k-points) on 16 vCPUs (Intel Xeon), summing to 26 min.", "r²SCAN+U single point, 2 runs (28 atoms, 16 k-points, spin-polarised, light settings): 21 to 22 s each on 4 vCPUs (Intel Xeon).", "r²SCAN+U search for the lowest filling of the orbitals, 2 runs (28 atoms, 12 k-points, spin-polarised, light settings): 42 s to 2.0 min each on 4 vCPUs (Intel Xeon).", "r²SCAN+U relaxation, 3 runs (spin-polarised): from 74 s (28 atoms, 140 k-points, 9 steps) to 3.1 min (56 atoms, 70 k-points, 10 steps) on 16 vCPUs (Intel Xeon), summing to 5.9 min.", "r²SCAN+U single point with band energies, 2 runs (28 atoms, 336 k-points, spin-polarised): 1.8 min (bands at 34 k-points) and 2.7 min (bands at 244 k-points) on 16 vCPUs (Intel Xeon).", "Together these used 10 vCPU-hours."]}}